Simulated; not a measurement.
{"property": "binding energies and charge levels of a defect pair", "host": "bixbyite Y₂O₃", "formula": "Y2O3", "space_group": "Ia-3", "defect": "Al on a site of Y next to Ca on a site of Y", "symbol": "Al_Y–Ca_Y", "method": "The defects' values and the gaps are calculated by DFT, and not measured. The main ones are the hybrid HSE06's, with PBE0's and r²SCAN's beside them where those were obtained. The program is the DFT code, a plane-wave PAW code, at 420 eV, with one mean-value k-point in each supercell. In every functional the cell is held at r²SCAN's lattice, and the host's sites and the distances between them are r²SCAN's. At each charge r²SCAN relaxed many starts in the small cell (sites, bonds made or broken, spins and random moves), and the best of those in the main cell. HSE06 then relaxed the best few at the charges that might be stable, with further starts where a carrier might settle on one atom. PBE0, whose gap is wider, relaxed HSE06's lowest states again. Charged cells have Kumagai and Oba's correction (Phys. Rev. B 89, 195205), by our own code, with the static permittivity. Band edges are the perfect crystal's in the same functional, a hybrid's from a coarse mesh plus r²SCAN's change to a fine one, and they aren't shifted to the measured gap. As a check of the size, r²SCAN's lowest structures were relaxed again in the large cell. There is no spin–orbit coupling, dispersion term or vibrational energy. Each run's spin is collinear and fixed. Open shells with no net spin were tried only on dangling bonds in a covalent crystal, or where some moments had turned over by themselves. Holes on separate anions were mostly tried only with parallel spins, so their net spin is undecided.", "known_error": "Against 60 measured levels of pairs, most of them in Si and none a deep one in an oxide, this method's HSE06 missed by 0.09 eV on average and by at most 0.42, so close levels or spins may be in the wrong order, and 14 of the 60 came out metastable or at or beyond a band's edge. Against 18 measured binding energies HSE06 missed by 0.21 eV on average and by at most 0.74, nearly always binding too strongly. Other functionals' values weren't checked against measurements. Levels in wide-gap oxides and nitrides are probably less sure, since they move with the share of exact exchange. The large cell moved about 95% of r²SCAN's levels and bindings by 0.09 eV or less, though it tends to move a layered host's further. Searching 61 defects again, with three times the random moves, found a lower state in HSE06 for 5 of them, by 0.2 to 0.5 eV, and at 7 of 183 stable charges.", "definitions": "The two parts are nearest neighbours of their kinds of site, and an interstitial lies beside its partner or on an atom beside it. A binding energy is the separate parts' energy less the pair's, so it's positive where they attract. At a fixed charge the parts share it in the cheapest way that their counted states allow, which may leave a hole (h⁺) or an electron (e⁻) to the crystal. At a given Fermi level each has its own stable charge, and electrons come and go at that level. A neutral defect is the lowest of its neutral state and its charged ones with their carriers given to the crystal, at the band's edge or self-trapped. Each charge has the lowest sites, shape and spin that were found for it, so a level may join states on unlike sites. Levels are thermodynamic. Stable charges, structures and unlabelled values are HSE06's. A level at or just beyond an edge is of a localised state, and may lie inside the real gap, above all where HSE06's is too narrow. Another functional's values are for the same charges, from its own valence band, and may lie outside its own gap. They're left out where no such state was obtained in it, or its lowest isn't counted. A state isn't counted if a carrier has over 30% of its weight spread on the far half of the atoms, so shallow, hydrogen-like levels are missing, and such a donor or acceptor shows as charged across the gap. Nor is one in which the host breaks down at an extreme charge, by joining its anions with more holes than the parts bring or by further atoms leaving their sites, though most that have a milder charge's shape do count, as do most pairs with v_O at +2. Such states weren't searched in full. A state's energy is its cell's less the perfect cell's, with its electrons exchanged at the valence band's top and no reservoir for its atoms. Its nearest atoms are in Å from its middle. An atom's moment is the spin in its share of the cell, which can be a neighbour's dangling bond's. A small v is a vacancy.", "notes_with_values_in_HSE06_unless_they_name_another_method": ["Some of these results are doubtful; see the notes after them."], "band_gap_eV": {"HSE06": 5.66, "PBE0": 6.38, "r2SCAN": 4.68}, "binding_energies": {"at_fixed_charge": [{"reaction": "Al_Y(+2) + Ca_Y(-1) → Al_Y–Ca_Y(+1)", "doubt": "Undecided, since in HSE06 it would move by +0.4 eV with the rearranged states that aren't counted.", "binding_eV": {"HSE06": 0.83, "PBE0": 0.83, "r2SCAN": 0.77, "r2SCAN_in_the_large_cell": 0.75}}, {"reaction": "Al_Y(+1) + Ca_Y(-1) → Al_Y–Ca_Y(0)", "binding_eV": {"HSE06": 0.5, "PBE0": 0.51, "r2SCAN": 0.46, "r2SCAN_in_the_large_cell": 0.45}}, {"reaction": "Al_Y(0) + Ca_Y(-1) → Al_Y–Ca_Y(-1)", "binding_eV": {"HSE06": 0.11, "PBE0": 0.11, "r2SCAN": 0.1, "r2SCAN_in_the_large_cell": 0.09}}], "by_fermi_level_in_HSE06": [{"fermi_level": "the host's own trapped hole's", "reaction": "Al_Y(+2) + Ca_Y(+1) + 2 e⁻ → Al_Y–Ca_Y(+1)", "binding_eV": {"HSE06": 0.11}}, {"fermi_level": "mid-gap", "reaction": "Al_Y(0) + Ca_Y(-1) → Al_Y–Ca_Y(-1)", "binding_eV": {"HSE06": 0.11}}, {"fermi_level": "the conduction band's bottom", "reaction": "Al_Y(-1) + Ca_Y(-1) → Al_Y–Ca_Y(-1) + e⁻", "binding_eV": {"HSE06": -0.24}}], "between_neutral_defects_in_HSE06": {"binding_eV": {"HSE06": 0.77}, "with_their_carriers_in_the_crystal": []}, "further_apart_in_r2SCAN": {"charge": -1, "about": "Some pairings beyond nearest neighbours, on the nearest pair's kinds of site, each relaxed once at its spin, with no search. A negative energy means that it's bound more strongly.", "pairings": [{"sites_apart_Å": 5.31, "energy_above_the_nearest_pair_eV": {"r2SCAN": 0.11}}, {"sites_apart_Å": 5.31, "energy_above_the_nearest_pair_eV": {"r2SCAN": 0.15}}, {"sites_apart_Å": 5.35, "energy_above_the_nearest_pair_eV": {"r2SCAN": 0.13}}, {"sites_apart_Å": 5.35, "energy_above_the_nearest_pair_eV": {"r2SCAN": 0.18}}]}}, "stable_charges_in_HSE06": [1, 0, -1], "charge_transition_levels": [{"transition": "(+1/0)", "above_valence_band_eV": {"HSE06": 0.95, "PBE0": 1.32, "r2SCAN": 0.28, "r2SCAN_in_the_large_cell": 0.27}, "below_conduction_band_in_HSE06_eV": 4.71}, {"transition": "(0/-1)", "above_valence_band_eV": {"HSE06": 1.26, "PBE0": 1.65, "r2SCAN": 0.59, "r2SCAN_in_the_large_cell": 0.58}, "below_conduction_band_in_HSE06_eV": 4.4}], "parts_alone": {"Al_Y": {"stable_charges_in_HSE06": [2, 1, 0, -1], "charge_transition_levels": [{"transition": "(+2/+1)", "above_valence_band_eV": {"HSE06": 0.62, "PBE0": 1.0, "r2SCAN": -0.03, "r2SCAN_in_the_large_cell": -0.04}, "below_conduction_band_in_HSE06_eV": 5.04}, {"transition": "(+1/0)", "above_valence_band_eV": {"HSE06": 0.87, "PBE0": 1.25, "r2SCAN": 0.23, "r2SCAN_in_the_large_cell": 0.23}, "below_conduction_band_in_HSE06_eV": 4.79}, {"transition": "(0/-1)", "above_valence_band_eV": {"HSE06": 5.31, "PBE0": 5.7, "r2SCAN": 4.52, "r2SCAN_in_the_large_cell": 4.51}, "below_conduction_band_in_HSE06_eV": 0.35}]}, "Ca_Y": {"stable_charges_in_HSE06": [1, 0, -1], "charge_transition_levels": [{"transition": "(+1/0)", "above_valence_band_eV": {"HSE06": 0.37, "PBE0": 0.75}, "below_conduction_band_in_HSE06_eV": 5.28}, {"transition": "(0/-1)", "above_valence_band_eV": {"HSE06": 0.6, "PBE0": 0.98}, "below_conduction_band_in_HSE06_eV": 5.06}]}}, "states": [{"method": "HSE06", "charge": 1, "stable_for_fermi_levels_eV": [0.0, 0.95], "net_spin_μB": 2, "structure": "One Al lies 0.39 Å from a 6-fold site of Y, with 4 O at 1.81 to 1.85 Å. One Ca lies on a 6-fold site of Y, with 6 O at 2.29 to 2.73 Å. Those two atoms are 3.93 Å apart. Its largest moments, in μB, are 0.86 on O, 0.54 on O and 0.47 on O.", "energy_eV": {"HSE06": 5353.019}, "of_which_Kumagai_Oba_correction_eV": -0.027, "nearest_atoms": ["Al -1.42 -1.36 -0.02", "Ca 1.42 1.36 0.02", "O -2.38 -2.54 0.95", "O -0.23 -2.41 -0.95", "O -0.32 -0.43 1.12", "O -2.50 -0.42 -1.18", "O 2.50 2.83 -1.38", "O 2.80 2.38 1.57", "O -0.13 2.69 1.15", "O 0.18 0.41 -1.76", "O 2.92 -0.13 -1.06", "O -2.52 0.25 1.62"], "next_state_found": {"method": "HSE06", "higher_by_eV": {"HSE06": 0.17}, "net_spin_μB": 2, "structure": "One Al lies 0.37 Å from a 6-fold site of Y, with 4 O at 1.81 to 1.84 Å. One Ca lies on a 6-fold site of Y, with 5 O at 2.27 to 2.37 Å. Those two atoms are 4.22 Å apart. Its largest moments, in μB, are 0.82 on O, 0.55 on O and 0.47 on O."}}, {"method": "HSE06", "charge": 0, "stable_for_fermi_levels_eV": [0.95, 1.26], "net_spin_μB": 1, "structure": "One Al lies 0.31 Å from a 6-fold site of Y, with 4 O at 1.83 to 1.88 Å. One Ca lies on a 6-fold site of Y, with 6 O at 2.33 to 2.55 Å. Those two atoms are 3.71 Å apart. Its largest moments, in μB, are 0.83 on O and 0.10 on O.", "energy_eV": {"HSE06": 5353.965}, "of_which_Kumagai_Oba_correction_eV": 0, "nearest_atoms": ["Al -1.33 -1.30 0.01", "Ca 1.33 1.30 -0.01", "O -2.39 -2.47 0.92", "O -0.12 -0.46 1.13", "O -0.26 -2.43 -1.01", "O -2.44 -0.38 -1.19", "O 2.73 2.41 1.49", "O -0.23 2.70 1.05", "O 0.08 0.40 -1.81", "O 2.41 2.84 -1.45", "O 2.85 -0.12 -1.15", "O -2.83 0.42 1.66"], "next_state_found": {"method": "HSE06", "higher_by_eV": {"HSE06": 0.06}, "net_spin_μB": 1, "structure": "One Al lies 0.36 Å from a 6-fold site of Y, with 4 O at 1.83 to 1.85 Å. One Ca lies on a 6-fold site of Y, with 6 O at 2.27 to 2.83 Å. Those two atoms are 4.19 Å apart. Its largest moments, in μB, are 0.50 on O and 0.49 on O."}}, {"method": "HSE06", "charge": -1, "stable_for_fermi_levels_eV": [1.26, 5.66], "net_spin_μB": 0, "structure": "One Al lies on a 6-fold site of Y, with 4 O at 1.85 to 1.89 Å. One Ca lies on a 6-fold site of Y, with 6 O at 2.28 to 2.58 Å. Those two atoms are 3.95 Å apart.", "energy_eV": {"HSE06": 5355.226}, "of_which_Kumagai_Oba_correction_eV": 0.251, "nearest_atoms": ["Al -0.05 -1.48 -1.31", "Ca 0.05 1.48 1.31", "O -0.97 -0.41 -0.12", "O 1.14 -0.51 -2.35", "O 1.14 -2.44 -0.26", "O -0.91 -2.61 -2.55", "O 1.21 -0.11 2.45", "O 1.72 2.41 -0.07", "O -1.26 2.77 -0.19", "O -1.63 2.39 2.77", "O 1.34 2.84 2.90", "O -1.74 -3.21 0.19", "O -1.75 0.26 -2.81"], "next_state_found": {"method": "HSE06", "higher_by_eV": {"HSE06": 0.02}, "net_spin_μB": 0, "structure": "One Al lies on a 6-fold site of Y, with 4 O at 1.82 to 1.90 Å. One Ca lies on a 6-fold site of Y, with 6 O at 2.35 to 2.51 Å. Those two atoms are 3.78 Å apart."}}], "search": {"charges_tried": [-5, -4, -3, -2, -1, 0, 1, 2], "r2SCAN_relaxations_in_the_small_cell": 480, "r2SCAN_relaxations_in_the_main_cell": 63, "HSE06_relaxations": 42}, "host_crystal": {"lattice": "relaxed in r²SCAN", "primitive_cell_Å": ["5.3046 5.3046 5.3046", "5.3046 -5.3046 -5.3046", "-5.3046 5.3046 -5.3046"], "atoms_Å": ["Y 0.0000 0.0000 0.0000", "Y 0.0000 5.3046 0.0000", "Y 0.0000 0.0000 -5.3046", "Y 5.3046 0.0000 0.0000", "Y -2.3069 5.3046 -2.6523", "Y 7.6115 0.0000 -2.6523", "Y 2.3069 0.0000 -2.6523", "Y 2.9977 5.3046 -2.6523", "Y 2.6523 2.9977 0.0000", "Y 2.6523 2.3069 -5.3046", "Y 7.9569 2.3069 0.0000", "Y -2.6523 2.9977 -5.3046", "Y 0.0000 2.6523 -7.6115", "Y 5.3046 2.6523 2.3069", "Y 5.3046 2.6523 -2.9977", "Y 0.0000 2.6523 -2.3069", "O 1.0434 1.4936 -3.9266", "O 4.2612 3.8110 -1.3780", "O -1.0434 3.8110 -3.9266", "O 6.3480 1.4936 -1.3780", "O 1.0434 9.1156 -1.3780", "O 4.2612 -3.8110 -3.9266", "O -1.0434 6.7981 -1.3780", "O 6.3480 -1.4936 -3.9266", "O 1.3780 6.3480 -3.8110", "O 3.9266 -1.0434 -1.4936", "O 1.3780 4.2612 -1.4936", "O 3.9266 1.0434 -3.8110", "O 3.9266 6.3480 3.8110", "O 1.3780 -1.0434 -9.1156", "O 3.9266 4.2612 1.4936", "O 1.3780 1.0434 -6.7981", "O 1.4936 6.6826 1.0434", "O 3.8110 -1.3780 -6.3480", "O 3.8110 6.6826 -1.0434", "O 1.4936 -1.3780 -4.2612", "O 3.8110 3.9266 -4.2612", "O 1.4936 1.3780 -1.0434", "O 1.4936 3.9266 -6.3480", "O 3.8110 1.3780 1.0434"], "static_permittivity_in_r2SCAN_xx_yy_zz": [12.8, 12.8, 12.8], "supercells": {"small": {"atoms": 80, "nearest_image_Å": 10.6}, "main": {"atoms": 160, "nearest_image_Å": 15, "matrix": [[-1, 1, 0], [0, -1, 1], [1, 2, 1]], "k_point": [-0.02, -0.23, -0.25]}, "large": {"atoms": 320, "nearest_image_Å": 18.4}}}, "notes_on_the_results": {"notes_with_values_in_HSE06_unless_they_name_another_method": ["As the cell gives it, Al_Y–Ca_Y would also take the charge -2 within 0.3 eV of the conduction band. That isn't counted, as those electrons may be the host's own, and so may those of any level as near to that band.", "Al_Y–Ca_Y(+1) has a state in which atoms of the host have joined or left their sites to take the further holes, which isn't counted. It would lie under the less positive charges for a Fermi level below 1.42 eV. The state that is given lies 0.64 eV above it.", "Al_Y–Ca_Y(+2) has a state in which atoms of the host have joined or left their sites to take the further holes, which isn't counted. It would lie under the less positive charges for a Fermi level below 1.01 eV.", "As the cell gives it, Al_Y would also take the charge -2 within 0.3 eV of the conduction band. That isn't counted, as those electrons may be the host's own, and so may those of any level as near to that band.", "Ca_Y(+1) has a state in which atoms of the host have joined or left their sites to take the further holes, which isn't counted. It would lie under the less positive charges for a Fermi level below 0.87 eV. The state that is given lies 0.76 eV above it.", "In HSE06 the host traps a hole by itself, 0.13 eV from the band's edge, so a further one that a defect holds no more than 0.05 eV deeper isn't counted."]}, "run_times": ["search of many r²SCAN relaxations, four at a time, in the small cell, 10 runs (80 atoms): 891 to 2,308 s each on 16 vCPUs (AMD EPYC, Intel Xeon).", "r²SCAN relaxation, in the main cell, 68 runs: 56 to 631 s each on 8 vCPUs (AMD EPYC, Intel Xeon).", "HSE06 band edges, in the primitive cell (40 atoms): 18 s on 32 vCPUs (AMD EPYC).", "r²SCAN band edges, in the primitive cell, 2 runs (40 atoms): 7 to 10 s each on 32 vCPUs (AMD EPYC).", "HSE06 relaxation, in the main cell, 43 runs: 6 to 44 s each on one H100.", "r²SCAN relaxation, in the large cell, 7 runs: 5 to 16 s each on one H100.", "PBE0 relaxation, in the main cell, 7 runs: 6 to 27 s each on one H100.", "PBE0 band edges, in the primitive cell (40 atoms): 13 s on 32 vCPUs (AMD EPYC)."]}